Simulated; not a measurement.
{"material": "amorphous Ga₂Zn₂O₅ on 4H-SiC", "family": "amorphous insulators on GaN and silicon carbide", "design": {"channel": "4H-SiC", "host": "Zn", "guest": "Ga", "share": 0.5, "nitrogen": 0}, "what": "one periodic stack of amorphous Ga₂Zn₂O₅ and 4H-SiC(0001), with two interfaces", "formula": "Ga28Zn28C120H24O82Si120", "method": "Quenched from the melt with the learned potential PET-MAD, and partly relaxed in r²SCAN with the channel's inner planes held. The barriers use this stack's line-up, HSE06 edges for the channel, and dielectric-dependent PBE0 edges for the vibrating glass. The channel is two mirrored halves, whose backs are capped with hydrogen and face each other across a gap.", "check_against_measurements": {"summary": "Barriers for holes were compared with 18 photoemission values from three groups, mostly of simple oxides on GaN. A change of insulator within one group's values was 0.63 eV off, against 1.03 eV for predicting no change, but among the metal oxides alone it was hardly better than predicting no change. Barriers for electrons failed the same check (1.6 eV off, no better than no change), and oxynitrides, the interface's own dipole and the other properties are unchecked.", "properties": {"barrier for holes": {"bar": "missed, with an error in a change of 0.63 eV, where 0.5 was allowed and predicting no change gives 1.03", "least_change_taken_as_resolved": "0.65 eV"}}, "failed": {"barrier for electrons": "an error in a change of 1.63 eV, against a bar of 0.50 and 1.60 for predicting no change"}}, "known_limit": "Against 12 measured cases on GaN and SiC, ten of this method's conduction edges were within about 0.8 eV, as often high as low. MgO's was about 3 eV too low, and that of an oxide of Al and Ti 1.5 eV too high. So a change in the barrier for electrons between insulators was no better than predicting none.", "caveats": ["By our own rule, a cell is partly crystallised if its cations' strongest Bragg peak is over half a perfect crystal's. Glassy ones have 0.15 to 0.4 of it, and some lie between.", "The hybrid's gaps of these glasses can miss those of real films by about 2 eV either way. Silica's is 9.9 eV against a measured 8.9 (Afanas'ev and Stesmans, 2000), and MgO's barriers on GaN are 2.3 eV for holes and 0.1 for electrons, against a measured 1.2 and 2.8 (Supardan and colleagues, 2019)."], "quench_ps": 14.4, "partly_crystallised": false, "strongest_bragg_peak_of_the_cations": 0.232, "barriers_ev": {"electrons": -0.837, "holes": 1.557}, "r2scan_gap_at_one_k_point_ev": 2.185, "largest_force_left_ev_angstrom": 0.115, "structure_from_learned_potential": {"lattice_angstrom": [[9.228, 5.328, 0.0], [-9.228, 5.328, 0.0], [0.0, 0.0, 47.626]], "sites_fractional": [["Si", 0.0029, 0.5077, 0.5742], ["Si", 0.1704, 0.8387, 0.5743], ["Si", 0.0025, 0.0074, 0.5774], ["Si", 0.1686, 0.3391, 0.5761], ["Si", 0.3334, 0.6708, 0.5754], ["Si", 0.335, 0.1693, 0.5745], ["Si", 0.5005, 0.5059, 0.576], ["Si", 0.6659, 0.8349, 0.575], ["Si", 0.5013, 0.0052, 0.5744], ["Si", 0.671, 0.3381, 0.5753], ["Si", 0.8315, 0.6676, 0.576], ["Si", 0.8347, 0.1703, 0.5754], ["C", 0.1692, 0.6716, 0.5613], ["C", 0.3353, 0.0042, 0.561], ["C", 0.1678, 0.1718, 0.5628], ["C", 0.3336, 0.5037, 0.5625], ["C", 0.5001, 0.8366, 0.5623], ["C", 0.5025, 0.3385, 0.563], ["C", 0.6671, 0.6693, 0.5621], ["C", 0.8346, 0.0029, 0.5629], ["C", 0.6689, 0.1703, 0.5619], ["C", 0.8352, 0.5046, 0.5617], ["C", 0.0002, 0.8377, 0.5637], ["C", 0.0016, 0.3375, 0.5626], ["Si", 0.1672, 0.6674, 0.5222], ["Si", 0.3337, 0.0006, 0.522], ["Si", 0.1664, 0.1674, 0.5229], ["Si", 0.3332, 0.5004, 0.5227], ["Si", 0.4998, 0.8336, 0.5226], ["Si", 0.5005, 0.3345, 0.5229], ["Si", 0.6667, 0.6669, 0.5226], ["Si", 0.8337, 0.0003, 0.5229], ["Si", 0.6671, 0.1673, 0.5224], ["Si", 0.8335, 0.5009, 0.5224], ["Si", 0.9996, 0.8342, 0.5232], ["Si", 0.0003, 0.3338, 0.5227], ["C", 0.1667, 0.5, 0.5094], ["C", 0.3333, 0.8333, 0.5094], ["C", 0.1667, 1.0, 0.5094], ["C", 0.3333, 0.3333, 0.5094], ["C", 0.5, 0.6667, 0.5094], ["C", 0.5, 0.1667, 0.5094], ["C", 0.6667, 0.5, 0.5094], ["C", 0.8333, 0.8333, 0.5094], ["C", 0.6667, 1.0, 0.5094], ["C", 0.8333, 0.3333, 0.5094], ["C", 0.0, 0.6667, 0.5094], ["C", 0.0, 0.1667, 0.5094], ["Si", 0.1667, 0.5, 0.4697], ["Si", 0.3333, 0.8333, 0.4697], ["Si", 0.1667, 1.0, 0.4697], ["Si", 0.3333, 0.3333, 0.4697], ["Si", 0.5, 0.6667, 0.4697], ["Si", 0.5, 0.1667, 0.4697], ["Si", 0.6667, 0.5, 0.4697], ["Si", 0.8333, 0.8333, 0.4697], ["Si", 0.6667, 1.0, 0.4697], ["Si", 0.8333, 0.3333, 0.4697], ["Si", 0.0, 0.6667, 0.4697], ["Si", 0.0, 0.1667, 0.4697], ["C", 0.1667, 0.6667, 0.4564], ["C", 0.3333, 0.0, 0.4564], ["C", 0.1667, 0.1667, 0.4564], ["C", 0.3333, 0.5, 0.4564], ["C", 0.5, 0.8333, 0.4564], ["C", 0.5, 0.3333, 0.4564], ["C", 0.6667, 0.6667, 0.4564], ["C", 0.8333, 0.0, 0.4564], ["C", 0.6667, 0.1667, 0.4564], ["C", 0.8333, 0.5, 0.4564], ["C", 0.0, 0.8333, 0.4564], ["C", 0.0, 0.3333, 0.4564], ["Si", 0.1667, 0.6667, 0.4168], ["Si", 0.3333, 0.0, 0.4168], ["Si", 0.1667, 0.1667, 0.4168], ["Si", 0.3333, 0.5, 0.4168], ["Si", 0.5, 0.8333, 0.4168], ["Si", 0.5, 0.3333, 0.4168], ["Si", 0.6667, 0.6667, 0.4168], ["Si", 0.8333, 0.0, 0.4168], ["Si", 0.6667, 0.1667, 0.4168], ["Si", 0.8333, 0.5, 0.4168], ["Si", 0.0, 0.8333, 0.4168], ["Si", 0.0, 0.3333, 0.4168], ["C", 1.0, 0.5, 0.4037], ["C", 0.1667, 0.8333, 0.4037], ["C", 0.0, 0.0, 0.4037], ["C", 0.1667, 0.3333, 0.4037], ["C", 0.3333, 0.6667, 0.4037], ["C", 0.3333, 0.1667, 0.4037], ["C", 0.5, 0.5, 0.4037], ["C", 0.6667, 0.8333, 0.4037], ["C", 0.5, 1.0, 0.4037], ["C", 0.6667, 0.3333, 0.4037], ["C", 0.8333, 0.6667, 0.4037], ["C", 0.8333, 0.1667, 0.4037], ["Si", 1.0, 0.5, 0.3639], ["Si", 0.1667, 0.8333, 0.3639], ["Si", 0.0, 0.0, 0.3639], ["Si", 0.1667, 0.3333, 0.3639], ["Si", 0.3333, 0.6667, 0.3639], ["Si", 0.3333, 0.1667, 0.3639], ["Si", 0.5, 0.5, 0.3639], ["Si", 0.6667, 0.8333, 0.3639], ["Si", 0.5, 1.0, 0.3639], ["Si", 0.6667, 0.3333, 0.3639], ["Si", 0.8333, 0.6667, 0.3639], ["Si", 0.8333, 0.1667, 0.3639], ["C", 0.1667, 0.6667, 0.3507], ["C", 0.3333, 0.0, 0.3507], ["C", 0.1667, 0.1667, 0.3507], ["C", 0.3333, 0.5, 0.3507], ["C", 0.5, 0.8333, 0.3507], ["C", 0.5, 0.3333, 0.3507], ["C", 0.6667, 0.6667, 0.3507], ["C", 0.8333, 0.0, 0.3507], ["C", 0.6667, 0.1667, 0.3507], ["C", 0.8333, 0.5, 0.3507], ["C", 0.0, 0.8333, 0.3507], ["C", 0.0, 0.3333, 0.3507], ["H", 0.1667, 0.6667, 0.3282], ["H", 0.3333, 0.0, 0.3282], ["H", 0.1667, 0.1667, 0.3282], ["H", 0.3333, 0.5, 0.3282], ["H", 0.5, 0.8333, 0.3282], ["H", 0.5, 0.3333, 0.3282], ["H", 0.6667, 0.6667, 0.3282], ["H", 0.8333, 0.0, 0.3282], ["H", 0.6667, 0.1667, 0.3282], ["H", 0.8333, 0.5, 0.3282], ["H", 0.0, 0.8333, 0.3282], ["H", 0.0, 0.3333, 0.3282], ["Si", 0.9983, 0.5, 0.0013], ["Si", 0.1686, 0.8338, 0.9995], ["Si", 0.0037, 0.0045, 0.9987], ["Si", 0.1616, 0.3336, 0.9994], ["Si", 0.3355, 0.6682, 0.0021], ["Si", 0.333, 0.1659, 0.9998], ["Si", 0.4957, 0.4976, 0.9999], ["Si", 0.671, 0.8345, 0.0004], ["Si", 0.5021, 0.0007, 0.0005], ["Si", 0.6661, 0.3347, 0.0006], ["Si", 0.8337, 0.6697, 0.9989], ["Si", 0.8294, 0.167, 0.9995], ["C", 0.1669, 0.6675, 0.0136], ["C", 0.334, 0.9993, 0.0127], ["C", 0.168, 0.1699, 0.0129], ["C", 0.3306, 0.499, 0.0132], ["C", 0.5034, 0.8349, 0.0136], ["C", 0.4991, 0.3332, 0.0133], ["C", 0.6656, 0.6655, 0.0128], ["C", 0.8349, 0.0023, 0.0127], ["C", 0.665, 0.1675, 0.0134], ["C", 0.8327, 0.5027, 0.013], ["C", 0.0016, 0.8347, 0.0121], ["C", 0.9966, 0.3323, 0.0132], ["Si", 0.1665, 0.667, 0.0532], ["Si", 0.3333, 0.9999, 0.0528], ["Si", 0.1668, 0.1673, 0.0525], ["Si", 0.3327, 0.4993, 0.0529], ["Si", 0.501, 0.8339, 0.0532], ["Si", 0.4997, 0.3332, 0.0528], ["Si", 0.6667, 0.6664, 0.0526], ["Si", 0.8339, 0.0006, 0.0525], ["Si", 0.6663, 0.1668, 0.053], ["Si", 0.833, 0.5008, 0.0528], ["Si", 0.0002, 0.8335, 0.0523], ["Si", 0.9994, 0.3327, 0.0529], ["C", 0.1667, 0.5, 0.066], ["C", 0.3333, 0.8333, 0.066], ["C", 0.1667, 1.0, 0.066], ["C", 0.3333, 0.3333, 0.066], ["C", 0.5, 0.6667, 0.066], ["C", 0.5, 0.1667, 0.066], ["C", 0.6667, 0.5, 0.066], ["C", 0.8333, 0.8333, 0.066], ["C", 0.6667, 1.0, 0.066], ["C", 0.8333, 0.3333, 0.066], ["C", 0.0, 0.6667, 0.066], ["C", 0.0, 0.1667, 0.066], ["Si", 0.1667, 0.5, 0.1057], ["Si", 0.3333, 0.8333, 0.1057], ["Si", 0.1667, 1.0, 0.1057], ["Si", 0.3333, 0.3333, 0.1057], ["Si", 0.5, 0.6667, 0.1057], ["Si", 0.5, 0.1667, 0.1057], ["Si", 0.6667, 0.5, 0.1057], ["Si", 0.8333, 0.8333, 0.1057], ["Si", 0.6667, 1.0, 0.1057], ["Si", 0.8333, 0.3333, 0.1057], ["Si", 0.0, 0.6667, 0.1057], ["Si", 0.0, 0.1667, 0.1057], ["C", 0.1667, 0.6667, 0.119], ["C", 0.3333, 0.0, 0.119], ["C", 0.1667, 0.1667, 0.119], ["C", 0.3333, 0.5, 0.119], ["C", 0.5, 0.8333, 0.119], ["C", 0.5, 0.3333, 0.119], ["C", 0.6667, 0.6667, 0.119], ["C", 0.8333, 0.0, 0.119], ["C", 0.6667, 0.1667, 0.119], ["C", 0.8333, 0.5, 0.119], ["C", 0.0, 0.8333, 0.119], ["C", 0.0, 0.3333, 0.119], ["Si", 0.1667, 0.6667, 0.1586], ["Si", 0.3333, 0.0, 0.1586], ["Si", 0.1667, 0.1667, 0.1586], ["Si", 0.3333, 0.5, 0.1586], ["Si", 0.5, 0.8333, 0.1586], ["Si", 0.5, 0.3333, 0.1586], ["Si", 0.6667, 0.6667, 0.1586], ["Si", 0.8333, 0.0, 0.1586], ["Si", 0.6667, 0.1667, 0.1586], ["Si", 0.8333, 0.5, 0.1586], ["Si", 0.0, 0.8333, 0.1586], ["Si", 0.0, 0.3333, 0.1586], ["C", 1.0, 0.5, 0.1717], ["C", 0.1667, 0.8333, 0.1717], ["C", 0.0, 0.0, 0.1717], ["C", 0.1667, 0.3333, 0.1717], ["C", 0.3333, 0.6667, 0.1717], ["C", 0.3333, 0.1667, 0.1717], ["C", 0.5, 0.5, 0.1717], ["C", 0.6667, 0.8333, 0.1717], ["C", 0.5, 1.0, 0.1717], ["C", 0.6667, 0.3333, 0.1717], ["C", 0.8333, 0.6667, 0.1717], ["C", 0.8333, 0.1667, 0.1717], ["Si", 1.0, 0.5, 0.2115], ["Si", 0.1667, 0.8333, 0.2115], ["Si", 0.0, 0.0, 0.2115], ["Si", 0.1667, 0.3333, 0.2115], ["Si", 0.3333, 0.6667, 0.2115], ["Si", 0.3333, 0.1667, 0.2115], ["Si", 0.5, 0.5, 0.2115], ["Si", 0.6667, 0.8333, 0.2115], ["Si", 0.5, 1.0, 0.2115], ["Si", 0.6667, 0.3333, 0.2115], ["Si", 0.8333, 0.6667, 0.2115], ["Si", 0.8333, 0.1667, 0.2115], ["C", 0.1667, 0.6667, 0.2247], ["C", 0.3333, 0.0, 0.2247], ["C", 0.1667, 0.1667, 0.2247], ["C", 0.3333, 0.5, 0.2247], ["C", 0.5, 0.8333, 0.2247], ["C", 0.5, 0.3333, 0.2247], ["C", 0.6667, 0.6667, 0.2247], ["C", 0.8333, 0.0, 0.2247], ["C", 0.6667, 0.1667, 0.2247], ["C", 0.8333, 0.5, 0.2247], ["C", 0.0, 0.8333, 0.2247], ["C", 0.0, 0.3333, 0.2247], ["H", 0.1667, 0.6667, 0.2472], ["H", 0.3333, 0.0, 0.2472], ["H", 0.1667, 0.1667, 0.2472], ["H", 0.3333, 0.5, 0.2472], ["H", 0.5, 0.8333, 0.2472], ["H", 0.5, 0.3333, 0.2472], ["H", 0.6667, 0.6667, 0.2472], ["H", 0.8333, 0.0, 0.2472], ["H", 0.6667, 0.1667, 0.2472], ["H", 0.8333, 0.5, 0.2472], ["H", 0.0, 0.8333, 0.2472], ["H", 0.0, 0.3333, 0.2472], ["Zn", 0.3267, 0.0089, 0.9398], ["Ga", 0.1702, 0.5583, 0.691], ["O", 0.1911, 0.0038, 0.656], ["Zn", 0.3654, 0.8006, 0.7266], ["O", 0.8665, 0.5477, 0.7146], ["O", 0.502, 0.0145, 0.609], ["Ga", 0.217, 0.747, 0.7869], ["Ga", 0.4935, 0.184, 0.7271], ["O", 0.2247, 0.3919, 0.8357], ["O", 0.4834, 0.4853, 0.9657], ["O", 0.3132, 0.4718, 0.769], ["O", 0.4052, 0.015, 0.7057], ["O", 0.0058, 0.6697, 0.6527], ["Zn", 0.5918, 0.561, 0.8777], ["Ga", 0.3371, 0.6513, 0.8978], ["O", 0.0075, 0.5064, 0.9668], ["Ga", 0.5019, 0.3402, 0.6655], ["Zn", 0.8655, 0.8574, 0.9433], ["O", 0.6709, 0.34, 0.966], ["O", 0.5149, 0.1472, 0.9214], ["O", 0.2367, 0.149, 0.8043], ["Ga", 0.121, 0.0467, 0.8989], ["Ga", 0.2149, 0.4136, 0.7349], ["O", 0.4999, 0.6668, 0.6551], ["O", 0.1832, 0.8273, 0.9642], ["O", 0.6814, 0.4558, 0.7593], ["O", 0.8544, 0.3163, 0.762], ["O", 0.3773, 0.7725, 0.766], ["O", 0.8186, 0.177, 0.9652], ["Zn", 0.1455, 0.9833, 0.8274], ["O", 0.7375, 0.4407, 0.8619], ["O", 0.1549, 0.5921, 0.8125], ["Zn", 0.818, 0.3298, 0.879], ["O", 0.3235, 0.8494, 0.6539], ["Ga", 0.6775, 0.5124, 0.7227], ["O", 0.0258, 0.8058, 0.8489], ["Ga", 0.3406, 0.503, 0.6364], ["O", 0.0133, 0.2636, 0.7995], ["O", 0.4366, 0.2723, 0.8643], ["O", 0.497, 0.5226, 0.6103], ["Ga", 0.1673, 0.6867, 0.6325], ["O", 0.5516, 0.1251, 0.7617], ["Ga", 0.6845, 0.2064, 0.9419], ["O", 0.0131, 0.5238, 0.6085], ["Zn", 0.537, 0.7003, 0.6956], ["O", 0.558, 0.8786, 0.712], ["O", 0.1783, 0.5248, 0.6535], ["Zn", 0.1498, 0.0734, 0.7332], ["Ga", 0.02, 0.7307, 0.7288], ["O", 0.2675, 0.7019, 0.8664], ["Zn", 0.8728, 0.6122, 0.7767], ["O", 0.0919, 0.9079, 0.7101], ["O", 0.3293, 0.1555, 0.6085], ["O", 0.4866, 0.8125, 0.9131], ["Zn", 0.1896, 0.1735, 0.6336], ["O", 0.9244, 0.9243, 0.9056], ["Zn", 0.5894, 0.0428, 0.6872], ["Ga", 0.8639, 0.373, 0.7242], ["Ga", 0.1673, 0.6576, 0.9498], ["Ga", 0.4447, 0.6567, 0.7808], ["O", 0.6689, 0.5121, 0.6555], ["O", 0.0067, 0.0261, 0.612], ["Ga", 0.5146, 0.8332, 0.9493], ["O", 0.1539, 0.3377, 0.9648], ["O", 0.1707, 0.3476, 0.6115], ["Zn", 0.6614, 0.5063, 0.9474], ["Zn", 0.6663, 0.7801, 0.8216], ["O", 0.6712, 0.8342, 0.9653], ["Ga", 0.6912, 0.3103, 0.7789], ["Ga", 0.3718, 0.1098, 0.786], ["Zn", 0.818, 0.992, 0.6332], ["O", 0.826, 0.6739, 0.9641], ["O", 0.1031, 0.0999, 0.8617], ["O", 0.5057, 0.1742, 0.6534], ["Ga", 0.6653, 0.6689, 0.6355], ["O", 0.9137, 0.7839, 0.7558], ["Zn", 0.713, 0.0637, 0.8488], ["O", 0.847, 0.4776, 0.8067], ["Ga", 0.2895, 0.5881, 0.8394], ["Zn", 0.8822, 0.8783, 0.8657], ["Zn", 0.9995, 0.3578, 0.6318], ["Zn", 0.1763, 0.81, 0.8733], ["Ga", 0.831, 0.5121, 0.6383], ["O", 0.5874, 0.4579, 0.911], ["O", 0.838, 0.3502, 0.6528], ["O", 0.688, 0.3413, 0.6093], ["O", 0.5113, 0.9963, 0.9652], ["Zn", 0.0117, 0.1903, 0.8391], ["O", 0.3384, 0.1573, 0.7499], ["Zn", 0.8576, 0.61, 0.8406], ["O", 0.3964, 0.5408, 0.8783], ["O", 0.0078, 0.0085, 0.9652], ["Zn", 0.9892, 0.8434, 0.6507], ["O", 0.659, 0.8282, 0.6094], ["O", 0.641, 0.7251, 0.7812], ["Ga", 0.4703, 0.2657, 0.9019], ["O", 0.7965, 0.9948, 0.751], ["O", 0.8101, 0.8324, 0.6548], ["Zn", 0.9992, 0.3419, 0.9419], ["O", 0.5263, 0.3501, 0.7053], ["O", 0.8376, 0.1738, 0.6102], ["O", 0.3424, 0.6835, 0.9671], ["O", 0.2695, 0.9234, 0.8024], ["O", 0.8386, 0.2926, 0.9169], ["O", 0.1882, 0.8444, 0.6084], ["O", 0.8112, 0.9749, 0.8379], ["O", 0.6634, 0.6754, 0.7208], ["Zn", 0.5002, 0.8414, 0.6367], ["O", 0.0711, 0.6648, 0.7608], ["Zn", 0.2863, 0.3253, 0.8671], ["Ga", 0.6772, 0.1927, 0.6345], ["O", 0.1828, 0.7274, 0.7048], ["O", 0.6669, 0.027, 0.6523], ["Ga", 0.2362, 0.9104, 0.6856], ["O", 0.0475, 0.4124, 0.7146], ["O", 0.3279, 0.5634, 0.7102], ["O", 0.8138, 0.6522, 0.6103], ["O", 0.4551, 0.6942, 0.8192], ["O", 0.3311, 0.1593, 0.9656], ["O", 0.2739, 0.2327, 0.9104], ["Ga", 0.5871, 0.2794, 0.844], ["Ga", 0.7574, 0.8082, 0.7501], ["Ga", 0.3461, 0.0167, 0.6315], ["O", 0.1062, 0.2201, 0.7402], ["O", 0.3272, 0.6697, 0.6103], ["Zn", 0.2269, 0.3183, 0.797], ["O", 0.9239, 0.3117, 0.8475], ["O", 0.6909, 0.2112, 0.7133], ["O", 0.5471, 0.2467, 0.8066], ["Ga", 0.9821, 0.4131, 0.8131], ["O", 0.3323, 0.3421, 0.6558], ["O", 0.1663, 0.5656, 0.9185], ["Zn", 0.3088, 0.3166, 0.9478], ["Zn", 0.6466, 0.0331, 0.7425], ["Zn", 0.9384, 0.1797, 0.7638], ["O", 0.6181, 0.146, 0.8625], ["O", 0.7252, 0.6905, 0.8507], ["O", 0.2123, 0.9396, 0.9042]]}, "structure_after_r2scan": {"lattice_angstrom": [[9.228, 5.328, 0.0], [-9.228, 5.328, 0.0], [0.0, 0.0, 47.626]], "sites_fractional": [["Si", 0.0017, 0.5042, 0.5741], ["Si", 0.1693, 0.8352, 0.5743], ["Si", 0.0014, 0.0032, 0.5774], ["Si", 0.1678, 0.3355, 0.576], ["Si", 0.3325, 0.6674, 0.5753], ["Si", 0.3342, 0.1658, 0.5747], ["Si", 0.4995, 0.5025, 0.5759], ["Si", 0.6647, 0.8314, 0.575], ["Si", 0.5003, 0.0022, 0.5743], ["Si", 0.6702, 0.3349, 0.5755], ["Si", 0.8304, 0.6642, 0.5759], ["Si", 0.8336, 0.1668, 0.5754], ["C", 0.1681, 0.6684, 0.5614], ["C", 0.3343, 0.0011, 0.561], ["C", 0.1671, 0.1685, 0.5629], ["C", 0.3328, 0.5008, 0.5625], ["C", 0.4993, 0.8339, 0.5623], ["C", 0.5016, 0.3354, 0.5632], ["C", 0.6664, 0.6665, 0.5621], ["C", 0.8337, 0.9998, 0.563], ["C", 0.668, 0.1675, 0.562], ["C", 0.8342, 0.5016, 0.5618], ["C", 0.9993, 0.8344, 0.5637], ["C", 0.0007, 0.3344, 0.5627], ["Si", 0.1671, 0.6669, 0.5222], ["Si", 0.3335, 0.0001, 0.5221], ["Si", 0.1664, 0.1669, 0.5229], ["Si", 0.333, 0.4998, 0.5227], ["Si", 0.4996, 0.8332, 0.5226], ["Si", 0.5004, 0.3339, 0.523], ["Si", 0.6666, 0.6664, 0.5226], ["Si", 0.8335, 0.9998, 0.523], ["Si", 0.6669, 0.1667, 0.5225], ["Si", 0.8333, 0.5003, 0.5225], ["Si", 0.9994, 0.8336, 0.5232], ["Si", 0.0001, 0.3333, 0.5227], ["C", 0.1667, 0.5, 0.5094], ["C", 0.3333, 0.8333, 0.5094], ["C", 0.1667, 1.0, 0.5094], ["C", 0.3333, 0.3333, 0.5094], ["C", 0.5, 0.6667, 0.5094], ["C", 0.5, 0.1667, 0.5094], ["C", 0.6667, 0.5, 0.5094], ["C", 0.8333, 0.8333, 0.5094], ["C", 0.6667, 1.0, 0.5094], ["C", 0.8333, 0.3333, 0.5094], ["C", 0.0, 0.6667, 0.5094], ["C", 0.0, 0.1667, 0.5094], ["Si", 0.1667, 0.5, 0.4697], ["Si", 0.3333, 0.8333, 0.4697], ["Si", 0.1667, 1.0, 0.4697], ["Si", 0.3333, 0.3333, 0.4697], ["Si", 0.5, 0.6667, 0.4697], ["Si", 0.5, 0.1667, 0.4697], ["Si", 0.6667, 0.5, 0.4697], ["Si", 0.8333, 0.8333, 0.4697], ["Si", 0.6667, 1.0, 0.4697], ["Si", 0.8333, 0.3333, 0.4697], ["Si", 0.0, 0.6667, 0.4697], ["Si", 0.0, 0.1667, 0.4697], ["C", 0.1667, 0.6667, 0.4564], ["C", 0.3333, 0.0, 0.4564], ["C", 0.1667, 0.1667, 0.4564], ["C", 0.3333, 0.5, 0.4564], ["C", 0.5, 0.8333, 0.4564], ["C", 0.5, 0.3333, 0.4564], ["C", 0.6667, 0.6667, 0.4564], ["C", 0.8333, 0.0, 0.4564], ["C", 0.6667, 0.1667, 0.4564], ["C", 0.8333, 0.5, 0.4564], ["C", 0.0, 0.8333, 0.4564], ["C", 0.0, 0.3333, 0.4564], ["Si", 0.1667, 0.6667, 0.4168], ["Si", 0.3333, 0.0, 0.4168], ["Si", 0.1667, 0.1667, 0.4168], ["Si", 0.3333, 0.5, 0.4168], ["Si", 0.5, 0.8333, 0.4168], ["Si", 0.5, 0.3333, 0.4168], ["Si", 0.6667, 0.6667, 0.4168], ["Si", 0.8333, 0.0, 0.4168], ["Si", 0.6667, 0.1667, 0.4168], ["Si", 0.8333, 0.5, 0.4168], ["Si", 0.0, 0.8333, 0.4168], ["Si", 0.0, 0.3333, 0.4168], ["C", 1.0, 0.5, 0.4037], ["C", 0.1667, 0.8333, 0.4037], ["C", 0.0, 0.0, 0.4037], ["C", 0.1667, 0.3333, 0.4037], ["C", 0.3333, 0.6667, 0.4037], ["C", 0.3333, 0.1667, 0.4037], ["C", 0.5, 0.5, 0.4037], ["C", 0.6667, 0.8333, 0.4037], ["C", 0.5, 1.0, 0.4037], ["C", 0.6667, 0.3333, 0.4037], ["C", 0.8333, 0.6667, 0.4037], ["C", 0.8333, 0.1667, 0.4037], ["Si", 1.0, 0.5, 0.3639], ["Si", 0.1667, 0.8333, 0.3639], ["Si", 0.0, 0.0, 0.3639], ["Si", 0.1667, 0.3333, 0.3639], ["Si", 0.3333, 0.6667, 0.3639], ["Si", 0.3333, 0.1667, 0.3639], ["Si", 0.5, 0.5, 0.3639], ["Si", 0.6667, 0.8333, 0.3639], ["Si", 0.5, 1.0, 0.3639], ["Si", 0.6667, 0.3333, 0.3639], ["Si", 0.8333, 0.6667, 0.3639], ["Si", 0.8333, 0.1667, 0.3639], ["C", 0.1667, 0.6667, 0.3507], ["C", 0.3333, 0.0, 0.3507], ["C", 0.1667, 0.1667, 0.3507], ["C", 0.3333, 0.5, 0.3507], ["C", 0.5, 0.8333, 0.3507], ["C", 0.5, 0.3333, 0.3507], ["C", 0.6667, 0.6667, 0.3507], ["C", 0.8333, 0.0, 0.3507], ["C", 0.6667, 0.1667, 0.3507], ["C", 0.8333, 0.5, 0.3507], ["C", 0.0, 0.8333, 0.3507], ["C", 0.0, 0.3333, 0.3507], ["H", 0.1667, 0.6667, 0.3282], ["H", 0.3333, 0.0, 0.3282], ["H", 0.1667, 0.1667, 0.3282], ["H", 0.3333, 0.5, 0.3282], ["H", 0.5, 0.8333, 0.3282], ["H", 0.5, 0.3333, 0.3282], ["H", 0.6667, 0.6667, 0.3282], ["H", 0.8333, 0.0, 0.3282], ["H", 0.6667, 0.1667, 0.3282], ["H", 0.8333, 0.5, 0.3282], ["H", 0.0, 0.8333, 0.3282], ["H", 0.0, 0.3333, 0.3282], ["Si", 0.9974, 0.4983, 0.0013], ["Si", 0.1676, 0.8318, 0.9995], ["Si", 0.0026, 0.0026, 0.9985], ["Si", 0.1614, 0.332, 0.9995], ["Si", 0.3345, 0.6662, 0.0021], ["Si", 0.3326, 0.164, 0.9998], ["Si", 0.4949, 0.4958, 0.9999], ["Si", 0.67, 0.8326, 0.0004], ["Si", 0.5016, 0.9987, 0.0005], ["Si", 0.6654, 0.3326, 0.0006], ["Si", 0.8324, 0.6674, 0.9989], ["Si", 0.8292, 0.1651, 0.9997], ["C", 0.1662, 0.6658, 0.0136], ["C", 0.3335, 0.9976, 0.0127], ["C", 0.1674, 0.168, 0.0127], ["C", 0.3302, 0.4978, 0.0132], ["C", 0.5025, 0.833, 0.0136], ["C", 0.4986, 0.3316, 0.0133], ["C", 0.6648, 0.6641, 0.0127], ["C", 0.8343, 0.0004, 0.0127], ["C", 0.6645, 0.1657, 0.0135], ["C", 0.832, 0.5008, 0.013], ["C", 0.0009, 0.833, 0.012], ["C", 0.9964, 0.3311, 0.0133], ["Si", 0.1663, 0.6666, 0.0531], ["Si", 0.3332, 0.9996, 0.0527], ["Si", 0.1667, 0.167, 0.0524], ["Si", 0.3326, 0.499, 0.0529], ["Si", 0.5009, 0.8335, 0.0532], ["Si", 0.4996, 0.333, 0.0528], ["Si", 0.6664, 0.666, 0.0526], ["Si", 0.8338, 0.0002, 0.0525], ["Si", 0.6661, 0.1664, 0.053], ["Si", 0.8329, 0.5004, 0.0528], ["Si", 0.0001, 0.8332, 0.0522], ["Si", 0.9993, 0.3324, 0.0529], ["C", 0.1667, 0.5, 0.066], ["C", 0.3333, 0.8333, 0.066], ["C", 0.1667, 1.0, 0.066], ["C", 0.3333, 0.3333, 0.066], ["C", 0.5, 0.6667, 0.066], ["C", 0.5, 0.1667, 0.066], ["C", 0.6667, 0.5, 0.066], ["C", 0.8333, 0.8333, 0.066], ["C", 0.6667, 1.0, 0.066], ["C", 0.8333, 0.3333, 0.066], ["C", 0.0, 0.6667, 0.066], ["C", 0.0, 0.1667, 0.066], ["Si", 0.1667, 0.5, 0.1057], ["Si", 0.3333, 0.8333, 0.1057], ["Si", 0.1667, 1.0, 0.1057], ["Si", 0.3333, 0.3333, 0.1057], ["Si", 0.5, 0.6667, 0.1057], ["Si", 0.5, 0.1667, 0.1057], ["Si", 0.6667, 0.5, 0.1057], ["Si", 0.8333, 0.8333, 0.1057], ["Si", 0.6667, 1.0, 0.1057], ["Si", 0.8333, 0.3333, 0.1057], ["Si", 0.0, 0.6667, 0.1057], ["Si", 0.0, 0.1667, 0.1057], ["C", 0.1667, 0.6667, 0.119], ["C", 0.3333, 0.0, 0.119], ["C", 0.1667, 0.1667, 0.119], ["C", 0.3333, 0.5, 0.119], ["C", 0.5, 0.8333, 0.119], ["C", 0.5, 0.3333, 0.119], ["C", 0.6667, 0.6667, 0.119], ["C", 0.8333, 0.0, 0.119], ["C", 0.6667, 0.1667, 0.119], ["C", 0.8333, 0.5, 0.119], ["C", 0.0, 0.8333, 0.119], ["C", 0.0, 0.3333, 0.119], ["Si", 0.1667, 0.6667, 0.1586], ["Si", 0.3333, 0.0, 0.1586], ["Si", 0.1667, 0.1667, 0.1586], ["Si", 0.3333, 0.5, 0.1586], ["Si", 0.5, 0.8333, 0.1586], ["Si", 0.5, 0.3333, 0.1586], ["Si", 0.6667, 0.6667, 0.1586], ["Si", 0.8333, 0.0, 0.1586], ["Si", 0.6667, 0.1667, 0.1586], ["Si", 0.8333, 0.5, 0.1586], ["Si", 0.0, 0.8333, 0.1586], ["Si", 0.0, 0.3333, 0.1586], ["C", 1.0, 0.5, 0.1717], ["C", 0.1667, 0.8333, 0.1717], ["C", 0.0, 0.0, 0.1717], ["C", 0.1667, 0.3333, 0.1717], ["C", 0.3333, 0.6667, 0.1717], ["C", 0.3333, 0.1667, 0.1717], ["C", 0.5, 0.5, 0.1717], ["C", 0.6667, 0.8333, 0.1717], ["C", 0.5, 1.0, 0.1717], ["C", 0.6667, 0.3333, 0.1717], ["C", 0.8333, 0.6667, 0.1717], ["C", 0.8333, 0.1667, 0.1717], ["Si", 1.0, 0.5, 0.2115], ["Si", 0.1667, 0.8333, 0.2115], ["Si", 0.0, 0.0, 0.2115], ["Si", 0.1667, 0.3333, 0.2115], ["Si", 0.3333, 0.6667, 0.2115], ["Si", 0.3333, 0.1667, 0.2115], ["Si", 0.5, 0.5, 0.2115], ["Si", 0.6667, 0.8333, 0.2115], ["Si", 0.5, 1.0, 0.2115], ["Si", 0.6667, 0.3333, 0.2115], ["Si", 0.8333, 0.6667, 0.2115], ["Si", 0.8333, 0.1667, 0.2115], ["C", 0.1667, 0.6667, 0.2247], ["C", 0.3333, 0.0, 0.2247], ["C", 0.1667, 0.1667, 0.2247], ["C", 0.3333, 0.5, 0.2247], ["C", 0.5, 0.8333, 0.2247], ["C", 0.5, 0.3333, 0.2247], ["C", 0.6667, 0.6667, 0.2247], ["C", 0.8333, 0.0, 0.2247], ["C", 0.6667, 0.1667, 0.2247], ["C", 0.8333, 0.5, 0.2247], ["C", 0.0, 0.8333, 0.2247], ["C", 0.0, 0.3333, 0.2247], ["H", 0.1667, 0.6667, 0.2472], ["H", 0.3333, 0.0, 0.2472], ["H", 0.1667, 0.1667, 0.2472], ["H", 0.3333, 0.5, 0.2472], ["H", 0.5, 0.8333, 0.2472], ["H", 0.5, 0.3333, 0.2472], ["H", 0.6667, 0.6667, 0.2472], ["H", 0.8333, 0.0, 0.2472], ["H", 0.6667, 0.1667, 0.2472], ["H", 0.8333, 0.5, 0.2472], ["H", 0.0, 0.8333, 0.2472], ["H", 0.0, 0.3333, 0.2472], ["Zn", 0.3254, 0.0037, 0.9403], ["Ga", 0.1642, 0.5406, 0.6909], ["O", 0.1881, 0.9946, 0.656], ["Zn", 0.3572, 0.7883, 0.7268], ["O", 0.858, 0.5266, 0.7149], ["O", 0.5006, 0.0098, 0.6091], ["Ga", 0.2088, 0.7269, 0.7871], ["Ga", 0.4837, 0.163, 0.7269], ["O", 0.2175, 0.3757, 0.8354], ["O", 0.4817, 0.4819, 0.9656], ["O", 0.3035, 0.4544, 0.7692], ["O", 0.3936, 0.9937, 0.7058], ["O", 0.004, 0.664, 0.6523], ["Zn", 0.5826, 0.5426, 0.8771], ["Ga", 0.3316, 0.6355, 0.8983], ["O", 0.0058, 0.5047, 0.9668], ["Ga", 0.4993, 0.3296, 0.6653], ["Zn", 0.8609, 0.8529, 0.9439], ["O", 0.6686, 0.3349, 0.966], ["O", 0.5133, 0.1397, 0.9215], ["O", 0.2328, 0.1327, 0.805], ["Ga", 0.1173, 0.0331, 0.8993], ["Ga", 0.2065, 0.3949, 0.7349], ["O", 0.4959, 0.6565, 0.6553], ["O", 0.183, 0.8242, 0.9641], ["O", 0.6721, 0.4343, 0.7596], ["O", 0.8442, 0.2932, 0.7608], ["O", 0.3692, 0.7545, 0.766], ["O", 0.8184, 0.1738, 0.9655], ["Zn", 0.141, 0.9647, 0.8277], ["O", 0.7353, 0.4224, 0.8617], ["O", 0.1475, 0.5744, 0.8132], ["Zn", 0.8117, 0.3101, 0.8795], ["O", 0.3201, 0.8395, 0.6537], ["Ga", 0.6693, 0.492, 0.723], ["O", 0.0197, 0.7884, 0.8494], ["Ga", 0.3379, 0.4934, 0.636], ["O", 0.0047, 0.2433, 0.7996], ["O", 0.4376, 0.2653, 0.8646], ["O", 0.4954, 0.5172, 0.6103], ["Ga", 0.1651, 0.6782, 0.632], ["O", 0.5427, 0.1035, 0.7614], ["Ga", 0.682, 0.1994, 0.9426], ["O", 0.0108, 0.5177, 0.6086], ["Zn", 0.5277, 0.6805, 0.6959], ["O", 0.5488, 0.8596, 0.712], ["O", 0.1751, 0.5145, 0.6533], ["Zn", 0.1404, 0.0529, 0.7334], ["Ga", 0.0123, 0.7102, 0.7285], ["O", 0.2598, 0.6842, 0.8669], ["Zn", 0.8664, 0.5875, 0.7762], ["O", 0.0838, 0.8882, 0.7104], ["O", 0.3278, 0.1491, 0.6087], ["O", 0.4803, 0.7985, 0.9132], ["Zn", 0.188, 0.1654, 0.6335], ["O", 0.9209, 0.9111, 0.9057], ["Zn", 0.5773, 0.0214, 0.6867], ["Ga", 0.8548, 0.3504, 0.723], ["Ga", 0.1656, 0.6533, 0.9499], ["Ga", 0.4369, 0.6391, 0.7809], ["O", 0.6658, 0.5025, 0.6556], ["O", 0.0046, 0.0165, 0.6123], ["Ga", 0.512, 0.8282, 0.9493], ["O", 0.1538, 0.3358, 0.9648], ["O", 0.17, 0.3415, 0.6114], ["Zn", 0.6593, 0.501, 0.9476], ["Zn", 0.66, 0.7622, 0.8214], ["O", 0.6693, 0.8312, 0.9652], ["Ga", 0.6832, 0.2882, 0.7786], ["Ga", 0.3651, 0.0906, 0.7862], ["Zn", 0.8137, 0.9833, 0.6333], ["O", 0.8238, 0.6695, 0.9641], ["O", 0.1043, 0.0862, 0.8618], ["O", 0.5035, 0.1641, 0.6536], ["Ga", 0.662, 0.6602, 0.6354], ["O", 0.9047, 0.7609, 0.756], ["Zn", 0.7147, 0.0537, 0.8477], ["O", 0.8412, 0.4548, 0.8067], ["Ga", 0.2846, 0.5724, 0.8399], ["Zn", 0.8732, 0.8562, 0.8664], ["Zn", 0.9972, 0.3505, 0.6313], ["Zn", 0.1716, 0.7947, 0.8741], ["Ga", 0.8287, 0.504, 0.6381], ["O", 0.5836, 0.4495, 0.9113], ["O", 0.8358, 0.3422, 0.653], ["O", 0.6882, 0.3365, 0.6096], ["O", 0.5115, 0.9928, 0.9652], ["Zn", 0.0071, 0.1684, 0.8389], ["O", 0.3294, 0.1363, 0.7501], ["Zn", 0.8529, 0.5924, 0.8406], ["O", 0.3875, 0.5234, 0.8782], ["O", 0.0061, 0.006, 0.965], ["Zn", 0.9874, 0.8379, 0.6466], ["O", 0.6561, 0.8218, 0.6095], ["O", 0.6327, 0.7058, 0.7812], ["Ga", 0.4662, 0.2571, 0.9026], ["O", 0.7896, 0.9742, 0.7511], ["O", 0.8083, 0.8235, 0.6543], ["Zn", 0.9984, 0.3405, 0.9423], ["O", 0.5196, 0.3309, 0.7052], ["O", 0.8354, 0.1678, 0.6103], ["O", 0.3404, 0.681, 0.9672], ["O", 0.2597, 0.9036, 0.8023], ["O", 0.8356, 0.286, 0.9175], ["O", 0.1865, 0.8383, 0.6085], ["O", 0.8068, 0.9561, 0.8381], ["O", 0.6546, 0.6546, 0.721], ["Zn", 0.4971, 0.8313, 0.6359], ["O", 0.0648, 0.6453, 0.7607], ["Zn", 0.2793, 0.3065, 0.8663], ["Ga", 0.6753, 0.1845, 0.6343], ["O", 0.1749, 0.7084, 0.7046], ["O", 0.6625, 0.017, 0.6521], ["Ga", 0.2248, 0.8915, 0.6851], ["O", 0.0398, 0.3918, 0.714], ["O", 0.3199, 0.5428, 0.71], ["O", 0.8123, 0.647, 0.6104], ["O", 0.4487, 0.6775, 0.8192], ["O", 0.3313, 0.1563, 0.9656], ["O", 0.2693, 0.2203, 0.9107], ["Ga", 0.5825, 0.2617, 0.8442], ["Ga", 0.75, 0.7874, 0.7502], ["Ga", 0.3439, 0.009, 0.6315], ["O", 0.0999, 0.2015, 0.7408], ["O", 0.3258, 0.6646, 0.6103], ["Zn", 0.22, 0.2997, 0.7968], ["O", 0.9158, 0.2868, 0.848], ["O", 0.6806, 0.1884, 0.7129], ["O", 0.5412, 0.225, 0.8069], ["Ga", 0.9774, 0.3934, 0.8141], ["O", 0.3306, 0.3335, 0.6559], ["O", 0.1622, 0.5533, 0.9194], ["Zn", 0.3062, 0.3114, 0.9479], ["Zn", 0.6412, 0.0147, 0.742], ["Zn", 0.9303, 0.1603, 0.7638], ["O", 0.6116, 0.1262, 0.8623], ["O", 0.718, 0.6708, 0.8504], ["O", 0.2093, 0.9266, 0.9045]]}, "definitions": "The barrier for holes is the channel's valence edge less the insulator's, and that for electrons is the insulator's conduction edge less the channel's. By our own rule, the glass's valence edge passes over one filled level for every 20 anions, which in oxides usually puts it 0.2 to 0.7 eV under the highest, and with nitrogen can put it further. Its conduction edge passes over up to as many empty levels that are spread over fewer than ten atoms.", "run_times": ["r²SCAN and HSE06 on the channel's crystal (8 atoms): 8 s on 16 vCPUs (Intel Xeon).", "melt, quench and vibrations of the glass with PET-MAD, 6 runs (135 atoms): 3,164 to 4,138 s each on 4 vCPUs (AMD EPYC).", "r²SCAN relaxation of the glass in the DFT code, 6 runs (135 atoms): 243 to 547 s each on 16 vCPUs (AMD EPYC, Intel Xeon).", "levels of the glass in the DFT code, once with HSE06 and twice with dielectric-dependent PBE0, 6 runs (135 atoms): 527 to 1,126 s each on 16 vCPUs (AMD EPYC, Intel Xeon).", "melt and quench of the insulator on the channel with PET-MAD, 10 runs (306 atoms): 838 to 2,071 s each on 16 vCPUs (AMD EPYC, Intel Xeon).", "r²SCAN relaxation of the stack in the DFT code, 10 runs (402 atoms): 218 to 411 s each on 16 vCPUs (AMD EPYC, Intel Xeon)."]}